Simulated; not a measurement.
{"formula": "Y2Sc3S6", "space_group": "C2/m", "property": "relaxed structure and formation energy", "method": {"name": "r²SCAN", "program": "dft", "known_error": "On compounds other than oxides and halides in our tests, it missed measured formation enthalpies by 0.06 eV per atom and volumes by 1.6% on average. Its competing phases and elements may have used any of our builds. Put on one zero, their energies agreed within 0.13 meV per atom in nine of ten, but about one magnetic run in fifty ended in another state."}, "notes": ["A learned potential took the relaxation's first steps, and DFT finished it. No distortion of lower symmetry was looked for, except any that an order of spins or orbitals brings, so the crystal may be unstable against one.", "The hull is built from a list of measured and predicted phases of these elements, in the same method. Most of those were relaxed by a learned potential and then loosely by DFT, which in a few left the potential's cell as it was.", "In our tests the cohesive energies of 22 transition metals missed by 0.4 eV per atom on average, and a compound carries its elements' errors in proportion.", "The states at the Fermi level are averaged over about 0.1 eV.", "A label such as Sc1 counts that element's sites, in the structure's order.", "The formation energy is relative to hcp Y (ferromagnetic in r²SCAN, unlike the real metal; the moments lower that metal by about 40 meV per Y atom), hcp Sc (ferromagnetic in r²SCAN, unlike the real metal; the moments lower that metal by about 40 meV per Sc atom) and orthorhombic S₈.", "Our list of phases has no other structure of this formula, so none was compared."], "structure": {"cell": {"a": 6.499, "b": 11.231, "c": 6.595, "beta": 109.18}, "sites": [["Y", "4g", 0, 0.1661, 0], ["Sc", "2c", 0, 0, 0.5], ["Sc", "4h", 0, 0.3368, 0.5], ["S", "4i", 0.2569, 0, 0.261], ["S", "8j", 0.2453, 0.1661, 0.7344]], "relaxed_in": "r²SCAN", "before_relaxation": {"source": "a calculated one from the Alexandria database", "space_group": "C2/m", "cell": {"a": 6.522, "b": 11.247, "c": 6.602, "beta": 109.19}, "sites": [["Y", "4g", 0, 0.1658, 0], ["Sc", "2c", 0, 0, 0.5], ["Sc", "4h", 0, 0.3363, 0.5], ["S", "4i", 0.2581, 0, 0.2609], ["S", "8j", 0.2461, 0.1655, 0.7348]]}}, "values": {"formation_energy_eV_per_atom": -2.272, "energy_above_hull_meV_per_atom": 3, "cohesive_energy_eV_per_atom": 5.73, "band_gap_eV": 0.0, "states_at_fermi_level_per_eV_per_atom": 0.42, "unenhanced_sommerfeld_coefficient_mJ_per_K2_per_mol_of_atoms": 1.0, "density_g_per_cm3": 3.69, "volume_Å3_per_atom": 20.67, "magnetic_order": "none", "dimensions_of_bonding": 3, "is_polar": false, "nearest_neighbours_Å": {"Sc–S": 2.59, "Y–S": 2.71}, "neighbours": {"Y": "6 S (2 at 2.71 and 4 at 2.73 Å) [YS₆ octahedron, angles 87 to 93°]", "Sc1": "6 S (4 at 2.61 and 2 at 2.65 Å) [ScS₆ octahedron]", "Sc2": "6 S (2 at 2.59, 2 at 2.61 and 2 at 2.64 Å) [ScS₆ octahedron]", "S1": "3 Sc (2 at 2.59 and 1 at 2.65 Å) and 2 Y at 2.71 Å", "S2": "3 Sc (2 at 2.61 and 1 at 2.64 Å) and 2 Y at 2.73 Å"}, "shortest_distances_of_other_pairs_Å": {"Sc–Sc": 3.67, "Y–Y": 3.73, "Y–Sc": 3.79}, "lowest_mixture_of_other_formulas": [{"formula": "Sc5S6", "space_group": "C2/m", "share_of_atoms": 0.6, "formation_energy_eV_per_atom": -2.213, "structure_is_from": "Alexandria"}, {"formula": "Y5S6", "space_group": "C2/m", "share_of_atoms": 0.4, "formation_energy_eV_per_atom": -2.368, "structure_is_from": "Alexandria"}], "energy_above_that_mixture_meV_per_atom": 3}, "notes_on_the_results": {"notes": ["Through its 6 S, Y shares edges with 3 Y and 6 Sc, and corners with 6 Sc. Through its 6 S, each Sc shares edges with 4 Y and 6 Sc, and corners with 4 Y.", "The relaxed crystal is itself among the listed phases, one from Alexandria.", "No lower state came from starting with parallel or opposed spins."]}, "run_times": {"relaxation_and_ground_state": ["The learned potential PET-MAD, first guess at the structure, which DFT may not use (11 atoms): 13 s on 4 vCPUs (AMD EPYC).", "r²SCAN single point, 4 runs (11 atoms): from 11 s (36 k-points, spin-polarised) to 12 s (192 k-points, light settings) on 4 vCPUs (AMD EPYC), summing to 45 s.", "r²SCAN single point, 9 runs: from 8 s (11 atoms, 160 k-points, spin-polarised, light settings) to 20 s (22 atoms, 96 k-points, spin-polarised, light settings) on 16 vCPUs (AMD EPYC), summing to 1.8 min.", "r²SCAN relaxation (11 atoms, 192 k-points, 5 steps): 14 s on 16 vCPUs (AMD EPYC).", "r²SCAN single point with band energies (11 atoms, 6×6×6 k-mesh, bands at 276 k-points): 12 s on 16 vCPUs (AMD EPYC).", "Together these used 40 vCPU-minutes."]}}